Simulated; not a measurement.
{"formula": "Gd4Ga2O9", "space_group": "P2_1/c", "property": "magnetic ground state among collinear orders", "method": {"name": "r²SCAN", "program": "dft", "known_error": "On compounds whose moments are Gd's in our tests, it told rightly whether a magnet has a net moment or is an antiferromagnet in 74 of 88, and gave a net moment to 14 of the 68 antiferromagnets. Its competing phases and elements may have used one too. Put on one zero, their energies agreed within 0.13 meV per atom in nine of ten, but about one magnetic run in fifty ended in another state."}, "notes": ["The moments are spins alone, and a site's is that within a sphere whose radius is about 0.4 of its atom's shortest bond.", "A label such as Gd1 counts that element's sites, in the structure's order.", "The gap in r²SCAN is typically 20 to 30% too narrow, by our tests."], "caution": "Some of these results are doubtful; see the notes after them.", "structure": {"cell": {"a": 7.505, "b": 10.684, "c": 11.408, "beta": 108.21}, "sites": [["Gd", "4e", 0.0839, 0.1156, 0.4093], ["Gd", "4e", 0.235, 0.6141, 0.7175], ["Gd", "4e", 0.2756, 0.0953, 0.8021], ["Gd", "4e", 0.4083, 0.631, 0.0593], ["Ga", "4e", 0.0851, 0.6777, 0.3877], ["Ga", "4e", 0.4488, 0.1725, 0.122], ["O", "4e", 0.0226, 0.5221, 0.3224], ["O", "4e", 0.0342, 0.2285, 0.7487], ["O", "4e", 0.1153, 0.7378, 0.5422], ["O", "4e", 0.189, 0.0044, 0.6048], ["O", "4e", 0.317, 0.2365, 0.9726], ["O", "4e", 0.32, 0.7314, 0.3848], ["O", "4e", 0.335, 0.0016, 0.3923], ["O", "4e", 0.4326, 0.0052, 0.142], ["O", "4e", 0.4773, 0.2417, 0.7675]], "relaxed_in": "r²SCAN", "starting_structure": "a calculated one from the Materials Project"}, "values": {"magnetic_order": "antiferromagnetic", "kind_of_order_is_decided_in_this_method": false, "net_moment_μB_per_formula_unit": 0.0, "site_moments_μB": {"Gd1": [6.86, -6.86], "Gd2": [6.85, -6.85], "Gd3": [6.83, -6.83], "Gd4": [6.86, -6.86]}, "list_of_orders": [{"order": "the ground state's order (spins opposed in all of the Gd4–Gd4 pairs at 3.57 Å, none of the Gd1–Gd4 pairs at 3.63 Å, all of the Gd1–Gd1 pairs at 3.69 Å and all of the Gd2–Gd4 pairs at 3.71 Å)", "energy_meV_per_magnetic_atom": -2.9}, {"order": "spins opposed in all of the Gd4–Gd4 pairs at 3.57 Å, none of the Gd1–Gd4 pairs at 3.63 Å, all of the Gd1–Gd1 pairs at 3.69 Å and half of the Gd2–Gd4 pairs at 3.71 Å", "energy_meV_per_magnetic_atom": -2.9}, {"order": "spins opposed in none of the Gd4–Gd4 pairs at 3.57 Å, all of the Gd1–Gd4 pairs at 3.63 Å, none of the Gd1–Gd1 pairs at 3.69 Å and all of the Gd2–Gd4 pairs at 3.71 Å", "energy_meV_per_magnetic_atom": -2.9}, {"order": "parallel spins", "energy_meV_per_magnetic_atom": 0}]}, "ground_state": {"method": "r²SCAN", "program": "dft", "energy_above_hull_meV_per_atom": 27}, "notes_on_the_results": {"notes": ["By their coarse meshes of k-points, the list's energies can be several meV off.", "The magnetic order is undecided, since the lowest states are too close to rank with confidence. One of them has a net moment of 7.0 μB per formula unit, and the values are for another. Spins are opposed in all of the Gd4–Gd4 pairs at 3.57 Å and in none of the Gd1–Gd4 pairs at 3.63 Å. The spins form alternating (100) layers, 1.1 to 1.3 Å apart.", "This is the lowest state found from 71 collinear starts. The list's distances and energies, per Gd, are from rougher runs with fewer k-points, on the structure relaxed from parallel spins. With the full k-points, and relaxed only where that promised a gain, this state lies 2.9 meV per Gd below parallel spins. Relaxing this order promised next to no gain, so its structure is the one to which the parallel start relaxed. The list leaves out further states, from −2.9 up."]}}